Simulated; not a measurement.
{"formula": "Cs2NaUCl6", "space_group": "Fm-3m", "property": "effective masses", "method": {"name": "r²SCAN+U without spin–orbit coupling or phonons, as the bare bands' conductivity masses, averaged over each edge's carriers at 300 K", "program": "The DFT code and BoltzTraP2 26.3.1"}, "notes": ["The distance to the next band is the least at one k-point, among the states within 0.1 eV of the edge.", "A density-of-states mass is that of one band with both spins which would hold as many carriers.", "The moments are held in their order, which a real crystal may have lost at 300 K. Another order, even of nearly the same energy, can halve or double a heavy mass.", "Values are capped at 50 mₑ. A heavier mass is only rough, and the interpolation's noise can make it far too light.", "These masses can depend strongly on the U, and with the same U two codes differed by a quarter in one of our tests. Real carriers in such a crystal may hop as small polarons, which are left out.", "In reality an actinide's 5f bands are much changed by spin–orbit coupling and by correlation, which are left out, so the figures for any edge that is made of them are only a rough guide.", "The remaining notes are on the crystal's structure and ground state.", "The ground state's moments on uranium are the spins alone, without the orbital moments that spin–orbit coupling brings. The real moments on uranium, and their order, may be quite different, or they may vanish.", "In our tests on UO₂, CeO₂ and CeF₃, the gap in r²SCAN+U was about 1 to 3 eV too narrow (against the measured gaps in Chen and Kaltsoyannis, J. Phys. Chem. C 126, 11426, 2022; Lukens et al., Chemical Science, 2023; and Itoh et al., Journal of Luminescence, 2009).", "With spin–orbit coupling a gap in r²SCAN+U is usually too narrow, so it needn't be nearer the real one than the gap without.", "r²SCAN+U can choose the wrong magnetic order, or give one to a crystal that really has none."], "caution": "Some of these results are doubtful; see the notes after them.", "values": {"electron_mass_mₑ": 3.1, "electron_density_of_states_mass_mₑ": 3.0, "effective_density_of_conduction_states_at_300_K_per_cm3": 1.3e+20, "conduction_bottom_at": "Γ", "distance_to_the_next_conduction_band_of_its_spin_eV": 0.0, "distance_to_the_conduction_bottom_of_the_other_spin_eV": 0.18, "hole_mass_mₑ": "over 50", "hole_density_of_states_mass_mₑ": 24, "effective_density_of_valence_states_at_300_K_per_cm3": 2.9e+21, "valence_top_at": "L", "distance_to_the_next_valence_band_of_its_spin_eV": 0.0, "distance_to_the_valence_top_of_the_other_spin_eV": "over 3"}, "structure": {"cell": {"a": 10.972}, "sites": [["Cs", "8c", 0.25, 0.25, 0.25], ["Na", "4a", 0, 0, 0], ["U", "4b", 0.5, 0.5, 0.5], ["Cl", "24e", 0.2495, 0, 0]], "relaxed_in": "r²SCAN+U (U = 1 eV on uranium)", "starting_structure": "a calculated one from the Materials Project"}, "ground_state": {"method": "r²SCAN+U", "program": "dft", "energy_above_hull_meV_per_atom": 0, "magnetic_order": "ferromagnetic", "kind_of_order_is_decided_in_this_method": false}, "notes_on_the_results": {"notes": ["Three bands of one spin meet at the conduction bottom.", "Holes, whose edge lies at L: 130 mₑ in all directions. Their density-of-states mass, that of one band with both spins which would hold as many carriers as all their valleys do, is 23.6 mₑ. At the edge's own wavevector, the next band of its spin lies 0.05 eV lower. Among the states within 0.1 eV of the edge, that vertical distance falls to zero. The other spin's edge lies about 3.36 eV lower.", "The remaining notes are on the crystal's structure and ground state.", "The magnetic order is undecided, since the lowest states are too close to rank with confidence. The spins lie 7.8 Å or more apart and hardly couple, so they would be paramagnetic at all but the lowest temperatures.", "The gap depends on the order: in r²SCAN+U and on the same k-points, another state, with opposed spins and no net moment, has a gap that is 0.11 eV wider."], "on_the_method": {"known_error": "We have no test on magnets or on bands as narrow as its electrons' and holes', whose masses depend strongly on the functional and the U, and whose real carriers often hop as small polarons."}}, "run_times": {"this_property": ["r²SCAN+U single point with band energies, 2 runs (10 atoms, 128 k-points, spin-polarised): 27 s (bands at 14 k-points) and 28 s (bands at 16 k-points) on 4 vCPUs (AMD EPYC).", "r²SCAN+U single point with band energies, 3 runs (10 atoms, 128 k-points, spin-polarised): from 12 s (bands at 83 k-points) to 45 s (bands at 320 k-points) on 16 vCPUs (AMD EPYC), summing to 97 s.", "BoltzTraP2, band interpolation and Boltzmann transport (10 atoms, 11 bands, 77 irreducible k-points): 6 s on 4 vCPUs (AMD EPYC).", "Together these used 30 vCPU-minutes."]}}